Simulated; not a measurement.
{"formula": "CoPd2Pt9", "space_group": "P4/mmm", "property": "magnetocrystalline anisotropy and orbital moments", "method": {"name": "r²SCAN with spin–orbit coupling, in the projected form, by second variation, summed by tetrahedra", "program": "dft", "known_error": "On 20 ferromagnetic metals in our tests, given their measured structures and orders, it had the measured easy direction for 16 and the anisotropy constant within a factor of two for 10, but another order can reverse its sign. r²SCAN has no unique form for spins that can tilt. On 60 random magnets with small cells, in the DFT code but with smearing, older PAW data and coarser k-meshes, the spin–orbit part in its multicollinear form, which we trust less, differed from the projected form's by a median of 21%, and had the other sign for 6. In the projected form, second variation came within 10% of self-consistent runs for 56 of the 58 of those that had both."}, "notes": ["With so heavy an element, second variation can be a third off a self-consistent result.", "The anisotropy is for 0 K, and includes the dipolar energy. We haven't tested the orbital moments against measurements.", "An element's sites are numbered as they come in the structure.", "The remaining notes are on the crystal's structure and ground state.", "r²SCAN puts the magnetic metals Cr, Fe and Co too low in energy beside many of their compounds, so one that has been made can seem unstable, most of all where that element is among its competing phases.", "r²SCAN can give a metal moments that are too large, or that the real one lacks, and can choose the wrong order."], "values": {"anisotropy_constant_MJ_per_m3": -0.31, "anisotropy_energy_meV_per_magnetic_atom": -0.35, "easy_plane_at_right_angles_to": "c", "direction_is_clear_of_the_k_point_error": true, "orbital_moments_μB": {"spins along c": {"Co": 0.039, "Pd": -0.008, "Pt1": 0.044, "Pt3": 0.038, "Pt4": 0.046}, "spins along [110]": {"Co": 0.041, "Pd": -0.014, "Pt1": 0.048, "Pt3": 0.041, "Pt4": 0.046}}}, "structure": {"cell": {"a": 3.898, "c": 11.8}, "sites": [["Co", "1a", 0, 0, 0], ["Pd", "2g", 0, 0, 0.3317], ["Pt", "1c", 0.5, 0.5, 0], ["Pt", "2e", 0, 0.5, 0.5], ["Pt", "2h", 0.5, 0.5, 0.3295], ["Pt", "4i", 0, 0.5, 0.1607]], "relaxed_in": "r²SCAN", "starting_structure": "a calculated one from the Alexandria database"}, "ground_state": {"method": "r²SCAN", "program": "dft", "energy_above_hull_meV_per_atom": 1, "magnetic_order": "antiferromagnetic"}, "notes_on_the_results": {"notes": ["In the calculated order, spins are parallel out to 11.69 Å, and opposed in all of the Co–Co pairs at 11.80 Å and in none at 12.33 Å. The real crystal's pattern can be another.", "Spin–orbit coupling is added to the collinear state by second variation. In r²SCAN the spin moments within atomic spheres are Co ±2.34, Pd ±0.04, Pt1 ±0.22, Pt3 ±0.13, Pt4 ±0.20 μB.", "The spins lie in the plane at right angles to c. Along c they cost 0.346 meV per magnetic atom more, so K = −0.309 MJ/m³, to within about 0.065 from the k-points and how they are summed.", "In meV per magnetic atom, the energy along [110] less that along c is made of −0.233 from spin–orbit coupling in second variation with smearing, −0.061 from removing the smearing and −0.052 from the dipolar fields between the atoms (without a sample's shape). Half the change in each element's spin–orbit energy is Co −0.222, Pd +0.055, Pt −0.478. That splits what two elements cause together equally between them, and would add up to the first part if second order were exact. Here the shares add up to −0.645, which is far from it, so they are at best a rough guide to which element causes the anisotropy.", "Orbital moments are means over a site's atoms, projected on orthogonalised (Löwdin) atomic orbitals, in second variation, and positive where parallel to the atom's spin.", "The dipolar part is summed over the spin density of the run without spin–orbit coupling. It leaves out each atom's field on itself, taking an atom to be all the points that lie nearest to it.", "In its projected form, r²SCAN sees the spin density only along the direction that is being tested, so a tilt of the spins away from that direction has no exchange field.", "By the DFT code's own check, second variation's spin–orbit part may be off even in sign, through terms of higher order in the coupling or too coarse a k-mesh.", "The finest k-mesh has 2,646 points. The directions' energies are summed on it by tetrahedra, which have no smearing but converge more slowly with the k-mesh. The density, the spin and orbital moments and the elements' shares have a Gaussian smearing of 0.1 eV. The PAW data and the cutoff, of 627 eV, are the defaults of the DFT code."]}, "run_times": {"this_property": ["r²SCAN single point (24 atoms, 98 k-points, spin-polarised): 52 s on 8 vCPUs (Intel Xeon).", "NumPy and SciPy, dipolar sum over the spin density: 11 s on 8 vCPUs (Intel Xeon).", "r²SCAN single point with force-theorem magnetic anisotropy, continued from the converged state, 3 runs (24 atoms, 98 k-points, spin-polarised): from 2.7 min to 18 min (2,646-point k-mesh for the non-self-consistent bands) on 8 vCPUs (Intel Xeon), summing to 28 min.", "Together these used 3.8 vCPU-hours."]}}